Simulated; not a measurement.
{"formula": "Rh3IrCu", "space_group": "P-1", "property": "relaxed structure and formation energy", "method": {"name": "r²SCAN", "program": "dft", "known_error": "On alloys and other crystals with few anions or none in our tests, it missed measured formation enthalpies by 0.05 eV per atom and volumes by 1.5% on average. Its competing phases and elements may have used any of our builds. Put on one zero, their energies agreed within 0.13 meV per atom in nine of ten, but about one magnetic run in fifty ended in another state."}, "notes": ["A learned potential took the relaxation's first steps, and DFT finished it. No distortion of lower symmetry was looked for, except any that an order of spins or orbitals brings, so the crystal may be unstable against one.", "The values with spin–orbit coupling rest on a further run, with no atom moved. All the others leave it out.", "The hull is built from a list of measured and predicted phases of these elements, in the same method. Most of those were relaxed by a learned potential and then loosely by DFT, which in a few left the potential's cell as it was.", "In our tests the cohesive energies of 22 transition metals missed by 0.4 eV per atom on average, and a compound carries its elements' errors in proportion.", "The states at the Fermi level are averaged over about 0.1 eV.", "A label such as Rh1 counts that element's sites, in the structure's order.", "The formation energy is relative to fcc Rh, fcc Ir and fcc Cu.", "Our list of phases has no other structure of this formula, so none was compared."], "structure": {"cell": {"a": 4.618, "b": 5.345, "c": 5.982, "alpha": 103.05, "beta": 97.22, "gamma": 106.76}, "sites": [["Rh", "2i", 0.0021, 0.2533, 0.003], ["Rh", "2i", 0.2012, 0.6469, 0.3987], ["Rh", "2i", 0.399, 0.0457, 0.7972], ["Ir", "2i", 0.1915, 0.1439, 0.3975], ["Cu", "2i", 0.4029, 0.5484, 0.8019]], "relaxed_in": "r²SCAN", "before_relaxation": {"source": "a calculated one from the Alexandria database", "space_group": "P-1", "cell": {"a": 4.671, "b": 5.4, "c": 6.059, "alpha": 102.96, "beta": 97.28, "gamma": 106.72}, "sites": [["Rh", "2i", 0.0013, 0.2527, 0.003], ["Rh", "2i", 0.2013, 0.6471, 0.399], ["Rh", "2i", 0.3987, 0.0457, 0.7966], ["Ir", "2i", 0.1917, 0.1437, 0.3973], ["Cu", "2i", 0.4031, 0.5489, 0.8016]]}}, "values": {"formation_energy_eV_per_atom": 0.03, "energy_above_hull_meV_per_atom": 47, "cohesive_energy_eV_per_atom": 5.44, "band_gap_eV": 0.0, "states_at_fermi_level_per_eV_per_atom": 1.09, "unenhanced_sommerfeld_coefficient_mJ_per_K2_per_mol_of_atoms": 2.57, "density_g_per_cm3": 13.91, "volume_Å3_per_atom": 13.48, "magnetic_order": "none", "formation_energy_with_spin_orbit_eV_per_atom": 0.023, "band_gap_with_spin_orbit_eV": 0.0, "states_at_fermi_level_with_spin_orbit_per_eV_per_atom": 1.1, "dimensions_of_bonding": 3, "is_polar": false, "nearest_neighbours_Å": {"Ir–Ir": 2.61, "Rh–Ir": 2.63, "Rh–Cu": 2.64, "Rh–Rh": 2.64}, "neighbours": {"Rh1": "7 Rh at 2.64 to 2.69 Å, 3 Cu (1 at 2.64, 1 at 2.66 and 1 at 2.67 Å) and 2 Ir at 2.66 and 2.67 Å [cuboctahedron]", "Rh2": "3 Cu (1 at 2.64 and 2 at 2.69 Å), 5 Rh at 2.64 to 2.69 Å and 4 Ir (3 at 2.67 and 1 at 2.71 Å) [cuboctahedron]", "Rh3": "3 Ir (1 at 2.63, 1 at 2.66 and 1 at 2.68 Å), 6 Rh (1 at 2.66, 2 at 2.67 and 3 at 2.69 Å) and 3 Cu (1 at 2.67, 1 at 2.68 and 1 at 2.69 Å) [cuboctahedron]", "Ir": "1 Ir at 2.61 Å, 9 Rh at 2.63 to 2.71 Å and 2 Cu at 2.70 Å [cuboctahedron]", "Cu": "9 Rh at 2.64 to 2.69 Å, 1 Cu at 2.64 Å and 2 Ir at 2.70 Å [cuboctahedron]"}, "lowest_mixture_of_other_formulas": [{"formula": "Rh4Ir", "space_group": "I4/m", "share_of_atoms": 0.5, "formation_energy_eV_per_atom": -0.018, "structure_is_from": "Alexandria"}, {"formula": "Rh2Ir", "space_group": "Immm", "share_of_atoms": 0.3, "formation_energy_eV_per_atom": -0.025, "structure_is_from": "Alexandria"}, {"formula": "Cu", "share_of_atoms": 0.2}], "energy_above_that_mixture_meV_per_atom": 47}, "notes_on_the_results": {"notes": ["No lower state came from starting with parallel or opposed spins."]}, "run_times": {"relaxation_and_ground_state": ["The learned potential PET-MAD, first guess at the structure, which DFT may not use (10 atoms): 11 s on 4 vCPUs (AMD EPYC).", "r²SCAN single point (10 atoms, 80 k-points, spin-polarised): 32 s on 4 vCPUs (Intel Xeon).", "r²SCAN single point, 19 runs (10 atoms): from 6 s (252 k-points, light settings) to 33 s (252 k-points, spin-polarised, light settings) on 16 vCPUs, summing to 5.6 min.", "r²SCAN relaxation, 2 runs (10 atoms): 22 s (693 k-points, 4 steps) and 24 s (324 k-points, 5 steps) on 16 vCPUs.", "r²SCAN single point with band energies (10 atoms, 378 k-points, bands at 819 k-points): 22 s on 16 vCPUs (AMD EPYC).", "r²SCAN single point with density of states (10 atoms, 144 k-points, 1,152-point k-mesh for the density of states): 11 s on 16 vCPUs (AMD EPYC).", "r²SCAN+SOC single point with density of states (10 atoms, 144 k-points, 1,152-point k-mesh for the density of states): 58 s on 16 vCPUs (AMD EPYC).", "Together these used 2.2 vCPU-hours."]}}